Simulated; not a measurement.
{"formula": "Mn3O4", "space_group": "I4_1/amd", "property": "the elastic constants, and the bulk, shear and Young's moduli", "method": {"name": "small strains, starting from the crystal as relaxed in PBEsol", "program": "our DFT code", "run_in": "PBEsol", "as_run": ["Our DFT code strained the relaxed crystal, in PBEsol."], "by_quantity": ["bulk modulus: PBEsol, Hill's mean"], "in_general": "The cell is strained slightly along each independent direction, its atoms are relaxed, and the elastic constants are read from the stresses, in the ground state's own method and magnetic order. The moduli are Hill's means for a dense polycrystal at 0 K. They say how a perfect crystal gives at first, and nothing of when it yields or breaks. Our DFT code, VASP or ABINIT gives the forces and stresses, and our own scripts fit the constants to them. Outside our DFT code they also relax the atoms, and they correct VASP's stress for its cutoff."}, "notes": ["Our DFT code strained the relaxed crystal, in PBEsol."], "structure": {"origin_choice": 2, "cell": {"a": 5.687, "c": 9.299}, "sites": [["Mn", "4a", 0, 0.75, 0.125], ["Mn", "8d", 0, 0, 0.5], ["O", "16h", 0, 0.0246, 0.2558]], "relaxed_in": "PBEsol", "starting_structure": "a measured one from the Crystallography Open Database"}, "values": {"bulk_modulus_in_GPa": 134, "shear_modulus_in_GPa": 41, "Young's_modulus_in_GPa": 112}, "notes_on_the_results": {"notes": ["Elastic constants in GPa (atoms relaxed under strains of about 1%, x along a and y in the plane of a and b, averaged over magnetic domains): C₁₁ = 242, C₁₂ = 101, C₁₃ = 101, C₃₃ = 150, C₄₄ = 40.7, C₆₆ = 26.3.", "A polycrystal, by Hill's mean: bulk modulus 134 GPa, shear modulus 41.3 GPa, Young's modulus 112 GPa, Poisson's ratio 0.36."]}, "run_times": {"this_calculation": ["Our DFT code, PBEsol relaxation in a fixed cell for the elastic constants, 7 runs (14 atoms, 384 k-points, spin-polarised): from 34 s (1 step) to 5.1 min (7 steps) on 16 vCPUs (AMD EPYC), summing to 19 min."]}}